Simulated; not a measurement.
{"formula": "YPdAl", "space_group": "P-62m", "property": "Bader charges", "method": {"name": "r²SCAN, with Bader's analysis of the density", "program": "our DFT code", "known_error": "In our tests on over 100 crystals, our DFT code's and VASP's mean charges of an element differed by 0.01 e in the median, and by about 0.3 e at most, in perchlorates, where our DFT code's match a calculation with all the electrons."}, "notes": ["Sites are numbered by element in the order of the structure's list, and are given only where an element's atoms differ by 0.05 e or more.", "A Bader charge is not an oxidation state: in a salt it's usually smaller, and in an alloy it also counts how the atoms share the space.", "Our own script averages the atoms' charges, and gives any maximum of the density on a bond between two like atoms of a non-metal or metalloid to those atoms.", "Electrons between the atoms, as in an electride, count as an atom's unless the density has a maximum there.", "The remaining notes are on the crystal's structure and ground state.", "A real form can lie above another if it is made at high pressure or temperature. DFT can also misrank two forms, as r²SCAN puts rutile above anatase, and hcp Co above bcc."], "caution": "The crystal's structure or ground state is in some doubt; see the notes after the results.", "values": {"mean_charges_e": {"Y": 1.65, "Pd": -2.38, "Al": 0.72}, "charges_of_unlike_sites_e": {"Pd1": -3.03, "Pd2": -2.05}, "mean_basin_volumes_Å3": {"Y": 15.6, "Pd": 29.5, "Al": 14.5}}, "structure": {"cell": {"a": 7.082, "c": 4.112}, "sites": [["Y", "3f", 0.4155, 0, 0], ["Pd", "1a", 0, 0, 0], ["Pd", "2d", "1/3", "2/3", 0.5], ["Al", "3g", 0.7661, 0, 0.5]], "relaxed_in": "r²SCAN", "starting_structure": "a calculated one from the Materials Project"}, "ground_state": {"method": "r²SCAN", "program": "our DFT code", "energy_above_hull_meV_per_atom": 15, "magnetic_order": "none"}, "notes_on_the_results": {"notes": ["The remaining notes are on the crystal's structure and ground state.", "The crystal lies 15 meV per atom above another structure of this formula, one from the Materials Project in space group Pnma."]}, "run_times": {"this_property": ["Our DFT code, r²SCAN single point with Bader charges (9 atoms, 588 k-points): 25 s on 4 vCPUs (AMD EPYC)."]}}